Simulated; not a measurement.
{"formula": "Ba3Sn2", "space_group": "P4_32_12", "property": "point defect", "of": {"defect": "In on Sn's site"}, "method": {"name": "r²SCAN supercell at one k-point, searched from several starting structures in PBEsol, corrected for its size, and set against HSE06's band edges", "program": "VASP 6.6.1, with our DFT code for the band edges and the permittivity, and pydefect 0.10.1 for the correction", "known_error": "Twenty-four acceptors' levels were 0.26 eV from measured ones on average, and mostly too deep; formation energies were 0.5 eV off for Schottky and Frenkel pairs, nearly all in halides, and a like calculation of neutral oxygen vacancies was 0.8 eV off."}, "notes": ["Charges from +1 to −1 were calculated, in a supercell of 80 atoms whose images lie 13.4 Å apart. There, at one mean-value k-point, away from Γ, VASP relaxed nine defect structures with PBEsol, and then, with r²SCAN, the best at each charge that the defect held. A relaxation stops, often at its first step in the second functional, once it is predicted to gain under 4 meV more in the first or 8 meV in the second, and that gain is counted. One that runs out of steps may have up to 50 meV left. The size correction (after Kumagai and Oba) uses a static permittivity of 27 to 28 by axis."], "caution": "Some of these results are doubtful; see the notes after them.", "values": {"host_band_gap_eV": 0.75, "stable_charges": [1, 0, -1], "transition_levels": [{"charges": "+1/0", "above_valence_band_eV": 0.24, "below_conduction_band_eV": 0.51}, {"charges": "0/-1", "above_valence_band_eV": 0.41, "below_conduction_band_eV": 0.34}], "formation_energy_with_fermi_level_at_valence_band_top_eV": {"+1": 0.28, "0": 0.52, "-1": 0.93}, "formation_energy_with_fermi_level_in_mid_gap_eV": 0.52, "growth_for_these_energies": {"favours_the_defect": "most", "chemical_potentials_from_elements_at_0_K_eV": {"In": -0.68, "Sn": -1.11}, "in_equilibrium_with": ["solid Ba₂Sn from the Materials Project", "solid BaIn₂ from the Materials Project"]}, "unpaired_electrons": {"+1": 2, "0": 1, "-1": 0}, "capture_of_a_carrier": {"charge_before": -1, "captures": "hole", "zero_phonon_line_eV": 0.41, "relaxation_energy_eV": 0.05, "mean_phonon_energy_meV": null, "huang_rhys_factor": null, "classical_barrier_to_nonradiative_capture_eV": null, "emission_peak_if_radiative_eV": 0.36, "emission_width_at_300_K_eV": 0.12}}, "structure": {"cell": {"a": 6.68, "c": 18.021}, "sites": [["Ba", "4a", 0.1765, 0.1765, 0], ["Ba", "8b", 0.0834, 0.3411, 0.386], ["Sn", "8b", 0.0851, 0.1723, 0.7974]], "relaxed_in": "r²SCAN", "starting_structure": "a calculated one from the Materials Project"}, "ground_state": {"method": "r²SCAN", "program": "our DFT code", "energy_above_hull_meV_per_atom": 0, "magnetic_order": "none"}, "notes_on_the_results": {"notes": ["Aligned by the mean electrostatic potential, HSE06's valence-band top lies 0.14 eV below r²SCAN's, and its conduction-band bottom 0.01 eV below r²SCAN's, whose gap is 0.62 eV with the supercell's settings. These values leave out spin–orbit coupling, which narrows the ground state's gap by 0.03 eV. Unless it is said below, a deep level stays put while those edges move, so its depth changes by that edge's shift.", "At a charge of −1, it has 1 Sn at 2.99 Å and 2 Ba at 3.52 to 3.56 Å, where Sn had 1 Sn at 2.97 Å and 2 Ba at 3.55 Å. At a charge of 0, with one unpaired electron and 33% of the atoms' spin on one In, it has 1 Sn at 2.96 Å and 2 Ba at 3.55 to 3.59 Å, where Sn had 1 Sn at 2.97 Å and 2 Ba at 3.55 Å. At a charge of +1, with two unpaired electrons and 33% of the atoms' spin on one In, it has 1 Sn at 2.91 Å and 2 Ba at 3.59 to 3.62 Å, where Sn had 1 Sn at 2.97 Å and 2 Ba at 3.55 Å.", "At a charge of −1 the defect can capture a hole from the valence-band top, which frees 0.41 eV. The atoms then move, by 1.5 amu^½ Å in mass-weighted distance, and give 0.05 eV to phonons, so the emission peaks at 0.36 eV. Of that relaxation, 0.02 eV is the correction for the cell's size, mostly for the ions' polarisation beyond it. The motion and its forces are only those within the cell. They relax too little within the cell for the phonons' energy to be told from noise, but by a classical estimate the band is 0.12 eV wide at half its height at 300 K. As it came, that energy is 11 meV, for a Huang–Rhys factor of 4.8, which is only for information. The two states' parabolas cross 0.60 eV up, which is the classical barrier to capture without light. Any error in HSE06's gap passes into these energies. With so little relaxation the barrier can't be told from noise either. In our tests in GaN, this method's emission peaks were 0.15 to 0.9 eV too low.", "The charge 0 is stable by only 0.09 eV, which is within this method's error, so it may not be stable at all. Each charge's spin was chosen at a k-point that splits degenerate levels, and in PBEsol unless another came close there, so a higher one may be the true one. Only the nearest neighbours are listed, so longer bonds may be left out.", "The remaining notes are on the crystal's structure and ground state.", "At its size, the gap in r²SCAN is typically 20 to 40% too narrow, by our tests, and can be under half the real one."]}, "run_times": {"this_property": ["Our DFT code, r²SCAN single point (20 atoms, 16 k-points): 16 s on 4 vCPUs (Intel Xeon 6975P-C).", "Our DFT code, r²SCAN single point (20 atoms, 50 k-points): 36 s on 4 vCPUs (Intel Xeon 6975P-C).", "Our DFT code, HSE06 single point with band energies (20 atoms, 16 k-points, bands at 4 k-points): 4.9 min on 32 vCPUs (AMD EPYC).", "Our DFT code, r²SCAN single point with band energies (20 atoms, 36 k-points, bands at 4 k-points): 48 s on 4 vCPUs (Intel Xeon 6975P-C).", "Our DFT code, r²SCAN DFPT Γ-point phonons, permittivity and Born charges with their ground state (20 atoms, 50 k-points, further k-points of its own for the field's response): 5.9 min on 16 vCPUs (AMD EPYC).", "pydefect, finite-size charge corrections, 10 runs: 2 to 3 s each on 4 vCPUs, summing to 21 s.", "Its runs, timed or not, include those on the perfect crystal, and any on an element, but not those behind its hull of competing phases."]}}